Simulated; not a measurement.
{"formula": "Ag6GaAl5", "space_group": "C2/m", "property": "orbital make-up of the electronic states", "method": {"name": "r²SCAN, with Löwdin's projections of the states", "program": "our DFT code", "known_error": "In our tests on 61 crystals, our DFT code and VASP agreed within 0.05 eV on a centre and 1 point on a share nine times in ten, but another choice of orbitals often changes a share by 10 to 60% of itself, and typically moves a centre by 0.1 eV, or by 0.3 for an early metal's d and 0.7 for a metal's p."}, "notes": ["Our DFT code projects the states on free atoms' orbitals, made orthogonal by Löwdin's method, and our own script averages over energy, so counts and shares are approximate.", "A shell's centre is the mean energy of the middle 80% of its filled states, over all its element's atoms, and its marks are the means around their 10% and 90% points. Its count includes its share of the bonds, so a formally empty shell has one too.", "Energies are from the Fermi level, and states are counted down to −12 eV, or −17 for Ga 4s, Ga 4p and Al 3p. A shell may have gaps between its marks, so its centre is a mean and needn't be a level. Weight in a distant band can pull a mark far out, and the centre too.", "Densities of states are of both spins, and are converged to about 5%, except beside narrow peaks and in dips. Those at the Fermi level are averaged over about 0.1 eV, so beside a steep edge they take in its tail.", "The rest of the states lies in shells that aren't named, such as most elements' outer s, or in no orbital, as between the atoms. Most metals' empty p shells aren't projected on, so their neighbours' counts and shares take in part of that weight."], "structure": {"cell": {"a": 9.118, "b": 8.657, "c": 5.132, "beta": 101.87}, "sites": [["Ag", "4i", 0.2527, 0, 0.7452], ["Ag", "8j", 0.2463, 0.3323, 0.75], ["Ga", "2a", 0, 0, 0], ["Al", "2d", 0, 0.5, 0.5], ["Al", "4g", 0, 0.3326, 0], ["Al", "4h", 0, 0.1652, 0.5]], "relaxed_in": "r²SCAN", "starting_structure": "a calculated one from the Alexandria database"}, "values": {"filled_shells": {"Ag 4d": {"electrons_per_atom": 9.8, "centre_eV": -5.68, "lower_mark_eV": -6.9, "upper_mark_eV": -4.3}, "Ga 4s": {"electrons_per_atom": 1.3, "centre_eV": -6.22, "lower_mark_eV": -9.8, "upper_mark_eV": -1.0}, "Ga 4p": {"electrons_per_atom": 2.4, "centre_eV": -3.95, "lower_mark_eV": -8.0, "upper_mark_eV": -0.7}, "Al 3p": {"electrons_per_atom": 2.4, "centre_eV": -4.06, "lower_mark_eV": -8.2, "upper_mark_eV": -0.7}}, "states_at_the_fermi_level_per_eV_per_atom": 0.29, "mean_states_per_eV_per_atom_in_ranges_from_the_fermi_level": {"−1.5 to 0 eV": 0.31, "−0.3 to 0 eV": 0.32, "0 to 0.3 eV": 0.32, "0 to 1.5 eV": 0.29}, "shares_at_the_fermi_level_percent": {"Al 3p": 41, "Ag 4d": 10, "Ga 4p": 8, "Ga 4s": 4, "the rest": 36}, "states_at_the_fermi_level_per_eV_per_atom_of_its_element": {"Ag 4d": 0.058, "Ga 4s": 0.14, "Ga 4p": 0.29, "Al 3p": 0.28}}, "ground_state": {"method": "r²SCAN", "program": "our DFT code", "energy_above_hull_meV_per_atom": 41, "magnetic_order": "none"}, "notes_on_the_results": {"notes": ["Within 1.5 eV of the Fermi level the density of states, per eV and atom and averaged over about 0.1 eV, is highest (0.34) at −0.30 eV. Within 1.5 eV of the Fermi level it is lowest (0.28) at +0.70 eV."]}, "run_times": {"this_property": ["Our DFT code, r²SCAN single point with density of states (12 atoms, 252 k-points, 1,573-point k-mesh for the density of states): 23 s on 16 vCPUs (AMD EPYC)."]}}